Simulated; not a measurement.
{"formula": "Ti3VO8", "space_group": "C222", "property": "band gap and magnetic moments under pressure", "method": {"name": "r²SCAN+U (U = 1.4 eV on Ti and 1 eV on V), from cells of slightly less and more volume with the shape and atoms relaxed, at 0 K", "program": "dft", "known_error": "In our tests of r²SCAN on nine mostly stiff crystals without moments, the gap's dE/d ln V was on average 1.0 eV from the measured one and its dE/dP 7 meV per GPa, though a soft crystal's error per GPa can be many times that, and those tests say nothing of a magnet's slopes."}, "notes": ["The remaining notes are on the crystal's structure and ground state.", "r²SCAN+U can choose the wrong magnetic order, or give one to a crystal that really has none.", "A U can give moments to a compound with one d electron that really has none, as it does the metal SrVO₃, and VO₂, whose ions really pair."], "caution": "Some of these results are doubtful; see the notes after them.", "values": {"gap_slope_with_pressure_meV_per_GPa": -9.2, "gap_slope_with_log_volume_eV": 1.3, "least_direct_gap_slope_with_log_volume_eV": 1.66, "log_moment_slope_with_log_volume": 0.35, "hydrostatic_bulk_modulus_GPa": 141}, "structure": {"cell": {"a": 5.329, "b": 9.01, "c": 5.727}, "sites": [["Ti", "2a", 0, 0, 0], ["Ti", "4k", 0.25, 0.25, 0.7541], ["V", "2d", 0, 0, 0.5], ["O", "4g", 0, 0.2217, 0], ["O", "4h", 0, 0.2113, 0.5], ["O", "8l", 0.2388, 0.0347, 0.7508]], "relaxed_in": "r²SCAN+U (U = 1.4 eV on Ti and 1 eV on V)", "starting_structure": "a calculated one from the Alexandria database"}, "ground_state": {"method": "r²SCAN+U", "program": "dft", "energy_above_hull_meV_per_atom": 109, "band_gap_eV": 1.26, "magnetic_order": "ferromagnetic", "kind_of_order_is_decided_in_this_method": false}, "notes_on_the_results": {"notes": ["With 2% less and more volume (steps of 0.02 in ln V), and the shape and atoms relaxed, in the same magnetic order, the pressure changes by +2.94 and −2.71 GPa, which is a bulk modulus of 141 GPa. Each 1% of volume changes a by 0.43%, b by 0.37% and c by 0.20%.", "The r²SCAN+U gap changes by −26 meV when squeezed and by +26 meV when stretched, so dE/d ln V is 1.30 eV and dE/dP is −9.2 meV per GPa.", "The least direct gap changes by −34 meV when squeezed and by +33 meV when stretched, so its dE/d ln V is 1.66 eV and its dE/dP is −11.7 meV per GPa.", "The integral of the spin density's size, which is 0.11 μB per atom, changes by −0.69% when squeezed and by +0.73% when stretched, so d ln m/d ln V is 0.35. The net moment doesn't change.", "Its elastic constants give a hydrostatic bulk modulus of 130 GPa instead, so the modulus and any slopes are rough.", "The remaining notes are on the crystal's structure and ground state.", "The magnetic order is undecided, since the lowest states are too close to rank with confidence.", "The gap depends on the order: in r²SCAN+U and on the same k-points, another state, with opposed spins and no net moment, has a gap that is 0.09 eV wider."]}, "run_times": {"this_property": ["r²SCAN+U relaxation in a fixed cell, 6 runs (12 atoms, 256 k-points, spin-polarised): from 15 s (1 step) to 28 s (4 steps) on 16 vCPUs (AMD EPYC), summing to 2.1 min.", "r²SCAN+U single point with band energies, 3 runs (12 atoms, 256 k-points, spin-polarised): from 12 s to 18 s (both of those: bands at 52 k-points) on 16 vCPUs (AMD EPYC), summing to 44 s.", "Together these used 46 vCPU-minutes."]}}